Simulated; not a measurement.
{"formula": "Hf", "space_group": "P6_3/mmc", "property": "Raman spectrum", "method": {"name": "harmonic modes at Γ, from force constants by perturbation theory in r²SCAN", "program": "The DFT code, with our own scripts for the modes and their symmetries", "known_error": "In our tests on 8 metals, half of 23 measured Raman lines were met within 2.1%, but three were 13 to 15% off."}, "notes": ["The lines' areas aren't calculated.", "The k-points can move a metal's low modes far: in our tests a denser mesh raised one by half in one metal, and made a large imaginary one real in another.", "The values leave out spin–orbit coupling.", "The remaining notes are on the crystal's structure and ground state.", "A crystal with this formula and space group has been made, but this one began from another, predicted structure, and needn't have the same arrangement of atoms."], "caution": "Some of these results are doubtful; see the notes after them.", "values": {"lines_allowed_by_symmetry": 1, "strongest_line_cm-1": 55, "strongest_line_percent_of_area": null, "strongest_line_efficiency_1e-9_per_cm_per_sr": null, "total_efficiency_1e-9_per_cm_per_sr": null, "lines": [{"frequency_cm-1": 55, "symmetry": "E2g"}], "optical_modes_by_where_symmetry_allows_them": {"Raman": "E2g", "infrared": "A2u + E1u", "neither Raman nor infrared": "B1g + B2u + E2u"}}, "structure": {"cell": {"a": 3.193, "c": 10.196}, "sites": [["Hf", "2a", 0, 0, 0], ["Hf", "2c", "1/3", "2/3", 0.25]], "relaxed_in": "r²SCAN", "starting_structure": "a calculated one from the Alexandria database"}, "ground_state": {"method": "r²SCAN", "program": "dft", "energy_above_hull_meV_per_atom": 55, "magnetic_order": "none"}, "notes_on_the_results": {"notes": ["In r²SCAN the crystal has no gap, so any laser would be in resonance.", "A separate calculation of its harmonic spectrum, by frozen waves, found no imaginary mode at its own wavevectors.", "The remaining notes are on the crystal's structure and ground state.", "Another structure of this formula, a measured one (COD 1539076) in space group P6_3/mmc too but with its atoms arranged differently, lies 55 meV per atom below the crystal."]}, "run_times": {"this_property": ["r²SCAN DFPT Γ-point phonons with their ground state (4 atoms, 3,087 k-points): 5.2 min on 16 vCPUs (AMD EPYC)."]}}